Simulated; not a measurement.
{"formula": "VSe3", "space_group": "P2_1/m", "property": "magnetic ground state among collinear orders", "method": {"name": "r²SCAN+rVV10", "program": "dft", "known_error": "On insulators without a U in our tests, it told rightly whether a magnet has a net moment or is an antiferromagnet in 124 of 135, missed measured ordered moments by 0.4 μB on average, and gave an order to 9 of 22 that really have none. Its competing phases and elements may have used any of our builds. Put on one zero, their energies agreed within 0.13 meV per atom in nine of ten, but about one magnetic run in fifty ended in another state."}, "notes": ["The moments are spins alone, and a site's is that within a sphere whose radius is about 0.4 of its atom's shortest bond.", "A label such as Se1 counts that element's sites, in the structure's order."], "caution": "Some of these results are doubtful; see the notes after them.", "values": {"magnetic_order": "antiferromagnetic", "kind_of_order_is_decided_in_this_method": true, "net_moment_μB_per_formula_unit": 0.0, "site_moments_μB": {"V": [1.36, -1.36], "Se1": [0.08, -0.08, 0.0], "Se2": [0.08, -0.08, 0.0], "Se3": [0.04, -0.04, 0.0]}, "list_of_orders": [{"order": "the ground state's order (spins opposed in half of the V–V pairs at 3.56 Å, 1/4 at 4.22 Å, 3/4 at 4.24 Å, all at 5.21 Å and 3/4 at 6.69 Å)", "energy_meV_per_magnetic_atom": -28}, {"order": "spins opposed in all of the V–V pairs at 3.56 Å, half at 4.22 Å, half at 4.24 Å, all at 5.21 Å and half at 6.69 Å", "energy_meV_per_magnetic_atom": -22}, {"order": "spins opposed in none of the V–V pairs at 3.56 Å, all at 4.22 Å, none at 4.24 Å, all at 5.21 Å and all at 6.69 Å", "energy_meV_per_magnetic_atom": -20}, {"order": "spins opposed in none of the V–V pairs at 3.56 Å, all at 4.22 Å, none at 4.24 Å, all at 5.21 Å and none at 6.69 Å", "energy_meV_per_magnetic_atom": -20}, {"order": "parallel spins", "energy_meV_per_magnetic_atom": 0}]}, "structure": {"cell": {"a": 5.214, "b": 3.531, "c": 9.288, "beta": 97.74}, "sites": [["V", "2e", 0.2852, 0.25, 0.1535], ["Se", "2e", -0.1162, 0.25, 0.6722], ["Se", "2e", 0.4506, 0.25, 0.6851], ["Se", "2e", 0.7626, 0.25, 0.0445]], "relaxed_in": "r²SCAN+rVV10", "starting_structure": "a calculated one from the Alexandria database"}, "ground_state": {"method": "r²SCAN+rVV10", "program": "dft", "energy_above_hull_meV_per_atom": 50}, "notes_on_the_results": {"notes": ["By their coarse meshes of k-points, the list's energies can be several meV off.", "The crystal's relaxation moved far from the starting structure.", "Spins are opposed in half of the V–V pairs at 3.53 Å and in 1/4 at 4.22 Å.", "This is the lowest state found from 17 collinear starts. The list's distances and energies, per V, are from rougher runs with fewer k-points, on the structure relaxed from parallel spins. With the two compared states relaxed and with the full k-points, this state lies 35 meV per V below parallel spins. The list leaves out further states, from −17.9 up.", "By our own fit to the orders' energies, the couplings compete. So a non-collinear order, which this search leaves out, may be lower on the undistorted crystal, although this order's distortion can make up for that.", "In its magnetic order, a distortion shifts atoms by up to 0.03 Å, which is averaged out in the structure that is given.", "Calculated moments can open a gap as narrow as this crystal's in one that is really a metal, as r²SCAN's do in TaSe₂, though a real gap may also be wider."]}}